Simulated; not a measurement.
{"formula": "CoGe2", "space_group": "C2/m", "property": "orbital make-up of the electronic states", "method": {"name": "r²SCAN, with Löwdin's projections of the states", "program": "our DFT code", "known_error": "In our tests on 61 crystals, our DFT code and VASP agreed within 0.05 eV on a centre and 1 point on a share nine times in ten, but another choice of orbitals often changes a share by 10 to 60% of itself, and typically moves a centre by 0.1 eV, or by 0.3 for an early metal's d and 0.7 for a metal's p."}, "notes": ["Our DFT code projects the states on free atoms' orbitals, made orthogonal by Löwdin's method, and our own script averages over energy, so counts and shares are approximate.", "A shell's centre is the mean energy of the middle 80% of its filled states, over all its element's atoms, and its marks are the means around their 10% and 90% points. Its count includes its share of the bonds, so a formally empty shell has one too.", "Energies are from the Fermi level, and states are counted down to −12 eV, or −17 for Ge 4s and Ge 4p. A shell may have gaps between its marks, so its centre is a mean and needn't be a level. Weight in a distant band can pull a mark far out, and the centre too.", "Densities of states are of both spins, and are converged to about 5%, except beside narrow peaks and in dips. Those at the Fermi level are averaged over about 0.1 eV, so beside a steep edge they take in its tail.", "The rest of the states lies in shells that aren't named, such as most elements' outer s, or in no orbital, as between the atoms. Most metals' empty p shells aren't projected on, so their neighbours' counts and shares take in part of that weight.", "The remaining notes are on the crystal's structure and ground state.", "r²SCAN puts the magnetic metals Cr, Fe and Co too low in energy beside many of their compounds, so one that has been made can seem unstable, most of all where that element is among its competing phases."], "caution": "The crystal's structure or ground state is in some doubt; see the notes after the results.", "structure": {"cell": {"a": 8.32, "b": 3.394, "c": 7.014, "beta": 120.23}, "sites": [["Co", "4i", 0.1515, 0, 0.1915], ["Ge", "4i", 0.165, 0, 0.5588], ["Ge", "4i", 0.4041, 0, 0.1072]], "relaxed_in": "r²SCAN", "starting_structure": "a calculated one from the Alexandria database"}, "values": {"filled_shells": {"Co 3d": {"electrons_per_atom": 8.0, "centre_eV": -1.93, "lower_mark_eV": -3.8, "upper_mark_eV": -0.7}, "Ge 4s": {"electrons_per_atom": 1.5, "centre_eV": -8.63, "lower_mark_eV": -12.2, "upper_mark_eV": -3.2}, "Ge 4p": {"electrons_per_atom": 2.7, "centre_eV": -4.23, "lower_mark_eV": -9.9, "upper_mark_eV": -1.1}}, "states_at_the_fermi_level_per_eV_per_atom": 0.5, "mean_states_per_eV_per_atom_in_ranges_from_the_fermi_level": {"−1.5 to 0 eV": 0.79, "−0.3 to 0 eV": 0.51, "0 to 0.3 eV": 0.37, "0 to 1.5 eV": 0.36}, "shares_at_the_fermi_level_percent": {"Co 3d": 59, "Ge 4p": 31, "Ge 4s": 7, "the rest": 3}, "states_at_the_fermi_level_per_eV_per_atom_of_its_element": {"Co 3d": 0.88, "Ge 4s": 0.052, "Ge 4p": 0.23}}, "ground_state": {"method": "r²SCAN", "program": "our DFT code", "energy_above_hull_meV_per_atom": 115, "magnetic_order": "none"}, "notes_on_the_results": {"notes": ["Within 1.5 eV of the Fermi level the density of states, per eV and atom and averaged over about 0.1 eV, is highest (1.44) at the lower end of that range. Within 1.5 eV of the Fermi level it is lowest (0.24) at +0.55 eV.", "The remaining notes are on the crystal's structure and ground state.", "Another structure of this formula, one from the Materials Project in space group Cmce, lies 55 meV per atom below the crystal."]}, "run_times": {"this_property": ["Our DFT code, r²SCAN single point with density of states (6 atoms, 12×12×12 k-mesh, 21×21×21 k-mesh for the density of states): 46 s on 16 vCPUs (AMD EPYC)."]}}